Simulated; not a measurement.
{"formula": "BaSrAuSb", "space_group": "F-43m", "property": "Raman spectrum", "method": {"name": "harmonic modes at Γ, from force constants by displacements in r²SCAN+rVV10, and Born charges and Raman tensors by perturbation theory in r²SCAN, with Placzek's formula for a powder's areas at 532 nm and 300 K, off resonance", "program": "The DFT code, with our own scripts for the modes, their symmetries and their areas", "known_error": "In our tests on 40 insulators, half of 110 measured Raman lines were met within 1.4%, and nine in ten within 7%; the line of largest area was the one that is measured strongest in 8 of 10 crystals (whose spectra we took from memory), and no efficiency was set against a measured one."}, "notes": ["Strongest means of largest area. Widths aren't calculated, and a narrow line may stand taller.", "Only a few kinds of bond are examined in naming a mode's motion, so it may also stretch others.", "Stability away from Γ wasn't calculated.", "The values leave out spin–orbit coupling.", "The remaining notes are on the crystal's structure and ground state.", "Without spin–orbit coupling, a narrow gap in r²SCAN+rVV10 of a compound of Sb, Te, Hg or Tl can be too wide as well as too narrow."], "caution": "Some of these results are doubtful; see the notes after them.", "structure": {"cell": {"a": 8.028}, "sites": [["Ba", "4a", 0, 0, 0], ["Sr", "4b", 0.5, 0.5, 0.5], ["Au", "4c", 0.25, 0.25, 0.25], ["Sb", "4d", 0.75, 0.75, 0.75]], "relaxed_in": "r²SCAN+rVV10", "starting_structure": "a calculated one from the Alexandria database"}, "values": {"lines_allowed_by_symmetry": 3, "strongest_line_cm-1": 104, "strongest_line_percent_of_area": 68, "strongest_line_efficiency_1e-9_per_cm_per_sr": 4300, "total_efficiency_1e-9_per_cm_per_sr": 6400, "lines": [{"frequency_cm-1": 45, "symmetry": "T2", "area_percent_of_strongest": null, "kinetic_energy_and_motion": "Au 64%"}, {"frequency_cm-1": 104, "symmetry": "T2", "area_percent_of_strongest": 100, "kinetic_energy_and_motion": "Sr 59%, Ba 41%"}, {"frequency_cm-1": 109, "symmetry": "T2", "area_percent_of_strongest": 48, "kinetic_energy_and_motion": "Sb 64%, Ba 21%, Sr 15%; stretches Ba–Sb and Sr–Sb"}], "optical_modes_by_where_symmetry_allows_them": {"Raman and infrared": "3T2"}, "mean_electronic_permittivity": 16.5}, "ground_state": {"method": "r²SCAN+rVV10", "program": "dft", "energy_above_hull_meV_per_atom": 29, "magnetic_order": "none"}, "notes_on_the_results": {"notes": ["Its lines under 50 cm⁻¹ aren't counted among the strongest, in the shares or in the efficiencies. They lie close to the laser's own line, and their areas go nearly as the inverse square of an unsure frequency. As calculated, and in percent of the strongest line above 50 cm⁻¹, the area is 1 at 45 cm⁻¹.", "With a least direct gap of only 1.22 eV in r²SCAN+rVV10, the Raman strengths are rough, and in our test a gap of 1.2 eV gave ZnO the wrong strongest line. They grow fast as a gap narrows, so any error in the gap shows in them, and a laser of 2.33 eV that is near the real gap, or above it, gives other strengths, by resonance.", "Polar modes are given at their transverse frequencies, with only the Raman area that is scattered within about 15 cm⁻¹ of those. Their longitudinal and oblique waves scatter at other frequencies, up to 137 cm⁻¹, and are left out of the lines, the total and the shares."]}, "run_times": {"this_property": ["r²SCAN+rVV10 finite-difference Γ-point phonons with their ground state (4 atoms, 6×6×6 k-mesh): 14 s on 16 vCPUs (AMD EPYC).", "r²SCAN DFPT permittivity and Born charges with their ground state (4 atoms, 6×6×6 k-mesh, 12×12×12 k-mesh for the density and further k-points of its own for the field's response): 2.0 min on 4 vCPUs (AMD EPYC).", "r²SCAN DFPT Raman tensors and χ⁽²⁾ with their ground state (4 atoms, 4×4×4 k-mesh, 8×8×8 k-mesh for the density and further k-points of its own for the field's response): 6.8 min on 16 vCPUs (AMD EPYC).", "Together these used 2.0 vCPU-hours."]}}